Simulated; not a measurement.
{"formula": "ZrVGe", "space_group": "I4/mmm", "property": "electron–phonon coupling and superconductivity", "method": {"name": "An attempt at harmonic phonons and their coupling to the electrons by linear response in r²SCAN, without spin–orbit coupling, and then at the isotropic Eliashberg equations, with an assumed μ* of 0.13, the conventional value (arXiv:cond-mat/9604124), which we take at the phonons' root mean square energy", "program": "dft", "known_error": "In our tests on 39 superconductors it gave 0.3 to 5.5 times the measured transition temperature, and typically 1.3 times, on 20 its λ was typically 1.5 times the value inferred from experiment, and a few metals that hardly superconduct, or don't, got transitions of up to 12 K."}, "caution": "Some of these results are doubtful; see the notes after them.", "structure": {"cell": {"a": 3.759, "c": 14.547}, "sites": [["Zr", "4e", 0, 0, 0.1763], ["V", "4c", 0, 0.5, 0], ["Ge", "4e", 0, 0, 0.3721]], "relaxed_in": "r²SCAN", "starting_structure": "a calculated one from the Materials Project"}, "values": {"electron_phonon_coupling_lambda": null, "superconducting_temperature_K": null}, "ground_state": {"method": "r²SCAN", "program": "dft", "energy_above_hull_meV_per_atom": 0, "magnetic_order": "antiferromagnetic"}, "notes_on_the_results": {"notes": ["No value is given. The ground state has moments, which a run in PBEsol didn't keep, and this calculation is of the crystal without them.", "The run's numbers follow all the same. They may be far off.", "The DFT code relaxed the crystal again in r²SCAN, where its volume is 1.4% smaller. Linear response gave its harmonic phonons and their coupling to the electrons, on a mesh that stands for a supercell 11 Å wide. The electrons' smearing of 0.4 eV, with which the phonons were calculated, can hide a weak charge-density wave. For the sums over the Fermi surface, the phonons and their coupling were interpolated onto a much denser mesh.", "Coupling: λ = 0.34, with 0.52 states per eV per atom at r²SCAN's Fermi level. The phonons that couple have a logarithmic mean of 21.7 meV and a root mean square of 25.5 meV, so λ⟨ω²⟩ = 223 meV². That product goes inversely as the mass of the atoms that move, so it weighs light atoms most, and compares the strength of scattering only between crystals of like masses. The highest phonon is 37.2 meV.", "Phonons under 23.3 meV give half of λ. By wavevector, the 34% of the zone that couples most strongly gives half. The three lowest of the 18 branches give 25%. By the atoms that move, Zr gives 0.10, V gives 0.14 and Ge gives 0.10.", "Transition: the isotropic Eliashberg equations give none down to 0.1 K with an assumed repulsion of μ* = 0.13, and 0.32 K with 0.10. The anisotropic equations, which let the gap vary over the Fermi surface as it can in a clean crystal, and follow the density of states away from the Fermi level, give 0.13 K.", "The coupling makes the electrons 1 + λ = 1.34 times as heavy, and with that their heat capacity over the temperature is γ = 4.91 mJ/(mol K²) per formula unit. The bands alone give a plasma energy of E = 3.6 eV and a Fermi speed of v = 0.40 × 10⁶ m/s, in the mean over directions. With no isotropic transition, no gap, penetration depth or coherence length is given.", "With an eighth of the points on the mesh for the Fermi surface, λ comes out within 1%. The density of states on the mesh for the Fermi surface is 8% above the converged one, so λ is probably about as much too high. The figure that is given for the states at the Fermi level is the converged one, and not the mesh's. There were 2 runs, in which the phonons' mesh, the k-points and the Fermi surface's mesh stood for supercells of the following widths. At 11, 34 and 82 Å, the Fermi surface wasn't well resolved, and λ was 0.34. The run at 11, 34 and 112 Å gave this result. The phonons' own mesh wasn't refined. The phonons were calculated directly at none of the wavevectors that would double the primitive cell, so an instability there could be missed.", "The remaining notes are on the crystal's structure and ground state.", "Only some starts reach its moments, and DFT often gives such a metal moments that the real one lacks, so this one's may not be real."]}, "run_times": {"this_property": ["r²SCAN single point, 2 runs (6 atoms): 5 s (100 k-points) and 9 s (1,125 k-points) on 4 vCPUs (AMD EPYC).", "r²SCAN relaxation (6 atoms, 400 k-points, 6 steps): 12 s on 4 vCPUs (AMD EPYC).", "r²SCAN DFPT electron–phonon coupling with its ground state, Boltzmann resistivity and Eliashberg equations, 2 runs (6 atoms, 9×9×9 k-mesh, 3×3×3 q-mesh): 22 min (22×22×22 fine k- and q-mesh) and 24 min (30×30×30 fine k- and q-mesh) on 60 vCPUs (Intel Xeon).", "Together these used 46 vCPU-hours."]}}